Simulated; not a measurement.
{"material": "amorphous Ge₃₉Te₆₁", "family": "infrared chalcogenide glasses", "design": {"base": "Te", "second": "Ge", "second_percent": 39, "third": null, "third_percent": 0, "fourth": null, "fourth_percent": 0}, "nominal_atomic_percent": {"Ge": 39.0, "Te": 61.0}, "method": "One cell of this glass, which learned potentials quenched from the melt and DFT then relaxed. One cell's values scatter about the glass's. The melts were cooled under a load, which was chosen to bring six trial glasses near their measured densities. So fast a quench leaves more disorder than a real glass has, and the composition may really crystallise or unmix. VASP then calculated the cells in r²SCAN+rVV10 at one k-point, without spin. A cell counts as relaxed if no force is over 0.15 eV/Å. A learned potential proposes how the ions follow a strain or a field, and directions in which it slides are pinned. That can leave one cell's modulus a fifth too high. The moduli are Voigt's averages, an upper bound. Neighbours are counted within 0.4 Å of the sum of their covalent radii but not across four-membered rings, and their means are over the atoms. The mean bond length averages each kind of bond's median. The formation energy is from the elements' crystals and molecules, whose runs had their own cutoff and k-meshes, with no correction. The electrons' responses are plain r²SCAN's. The spectrum is of independent electrons on a finer mesh, with the empty bands raised by HSE06's shift. Tauc's line is fitted where α is 100,000 to 400,000 per cm. The index is at 1550 nm, from that spectrum alone. The index leaves out the defects' absorption, below the Tauc gap or under 0.25 eV in r²SCAN. A nearly gapless cell's index can be a fifth from the others'.", "check_against_measurements": {"summary": "Against measurements on chalcogenide films and glasses, this method's mean error, and its root-mean-square error in a change, were: density 3% low and 4% (32 cases, and 1 with no value); Young's modulus 14% low and 20% (32 cases); index 7% high and 11% (18 cases); dielectric constant κ 4% high and 24% (8 cases, and 2 with no value); Tauc gap 22% low and 29% (27 cases). Over amorphous materials of all sorts, they were 1% high and 2% for 50 bond lengths, and 1% high and 13% for 53 coordination numbers. Between like materials the Tauc gap did no better than predicting no change. There were too few cases to judge dielectric constant κ. No formation energy or thermal conductivity was compared.", "properties": {"density": {"bar": "met", "least_change_taken_as_resolved": "10%"}, "Young's modulus": {"bar": "missed, with an error in a change of 20%, against a bar of 13% and 44% for predicting no change", "least_change_taken_as_resolved": "22%"}, "refractive index": {"bar": "missed, with an error in a change of 11%, against a bar of 3.5% and 22% for predicting no change", "least_change_taken_as_resolved": "13%"}, "mean bond length": {"bar": "missed, with an error in a change of 2.7% among films, against a bar of 2% and 22% for predicting no change", "least_change_taken_as_resolved": "4%"}, "mean coordination number": {"bar": "missed, with an error in a change of 13% (15% among films), against a bar of 10% and 69% for predicting no change", "least_change_taken_as_resolved": "17%"}}, "failed": {"Tauc gap, between like materials": "an error in a change of 29%, against a bar of 9% and 24% for predicting no change"}}, "doubts": ["Its gap in r²SCAN is under 0.25 eV on the spectrum's finer mesh, and defect levels often inflate such a cell's ε∞, which here is 16.7."], "atoms_in_the_cell": {"Ge": 39, "Te": 61}, "density_g_per_cm3": 5.46, "youngs_modulus_gpa": 26.111, "mean_coordination": 2.8, "mean_bond_length_angstrom": 2.69, "formation_energy_ev_per_atom": 0.058, "static_dielectric_constant": 29.98, "refractive_index": 4.567, "tauc_gap_ev": 0.542, "bulk_modulus_gpa": 19.425, "shear_modulus_gpa": 10.232, "electronic_dielectric_constant": 16.695, "hse06_gap_between_levels_at_gamma_ev": 0.637, "failures": [], "structure_from_the_learned_potential": {"cubic_cell_side_angstrom": 14.726, "positions_angstrom": {"Ge": [[6.85, 14.698, 11.852], [10.431, 8.908, 13.81], [8.998, 0.985, 0.662], [1.114, 7.89, 12.327], [9.043, 8.218, 4.788], [3.793, 14.164, 1.56], [3.42, 3.101, 9.208], [1.143, 1.819, 14.343], [11.664, 13.564, 7.634], [2.795, 4.968, 5.589], [0.311, 5.706, 8.527], [4.399, 8.655, 14.009], [1.638, 4.312, 14.391], [1.091, 9.687, 7.98], [9.14, 4.696, 10.144], [5.734, 11.212, 11.155], [7.447, 6.505, 13.042], [14.115, 9.644, 0.898], [4.588, 11.201, 3.06], [9.558, 12.038, 10.423], [10.634, 11.005, 3.174], [0.712, 13.709, 5.75], [6.576, 14.103, 8.383], [1.655, 8.365, 5.981], [3.563, 0.632, 5.919], [2.144, 2.593, 3.077], [7.577, 9.589, 1.493], [11.21, 0.734, 4.527], [12.236, 13.183, 0.972], [11.737, 3.254, 2.129], [10.914, 7.716, 1.417], [1.957, 10.192, 11.509], [14.661, 11.433, 6.533], [8.548, 3.131, 3.591], [12.917, 11.612, 12.503], [12.713, 3.373, 11.701], [6.47, 4.904, 7.002], [3.72, 4.964, 12.995], [8.061, 9.016, 9.587]], "Te": [[8.429, 7.06, 2.149], [10.066, 6.118, 13.302], [8.141, 1.233, 10.012], [11.586, 0.602, 14.273], [0.569, 10.066, 4.352], [2.286, 12.395, 2.76], [6.54, 1.029, 14.227], [4.783, 13.744, 10.45], [13.389, 0.487, 6.562], [7.028, 6.184, 10.481], [2.299, 5.007, 2.101], [14.276, 8.156, 9.379], [12.396, 12.909, 3.635], [9.599, 14.548, 6.452], [6.401, 4.356, 4.344], [5.794, 13.589, 5.874], [5.163, 2.058, 7.58], [3.098, 0.162, 13.856], [5.749, 5.311, 14.677], [9.565, 7.875, 7.662], [9.164, 3.651, 1.069], [1.708, 8.292, 0.288], [5.047, 8.825, 2.066], [12.054, 2.383, 9.203], [3.358, 10.026, 9.237], [14.489, 12.299, 14.693], [4.552, 1.548, 2.91], [3.656, 7.118, 11.524], [7.192, 9.06, 13.329], [8.324, 0.522, 3.24], [8.87, 3.818, 7.712], [0.163, 11.912, 10.729], [1.147, 1.825, 9.304], [11.535, 13.782, 10.262], [2.182, 14.135, 7.993], [10.218, 11.529, 0.631], [11.834, 8.762, 3.713], [0.485, 4.376, 11.043], [3.243, 5.536, 8.24], [12.078, 11.089, 6.903], [8.119, 11.724, 8.32], [3.822, 11.209, 13.189], [4.643, 3.034, 11.502], [11.375, 6.051, 10.535], [7.98, 12.42, 12.53], [12.398, 4.861, 8.041], [6.047, 12.799, 1.564], [13.908, 5.2, 13.944], [10.5, 9.668, 10.792], [13.091, 8.953, 13.191], [14.086, 0.952, 12.611], [4.882, 10.835, 5.67], [0.208, 1.262, 1.982], [0.343, 6.153, 5.619], [4.051, 7.853, 5.216], [9.231, 2.894, 12.051], [1.37, 2.581, 5.558], [6.915, 7.706, 6.711], [12.782, 5.758, 1.835], [8.334, 10.84, 4.358], [10.796, 3.856, 4.669]]}}, "structure_relaxed_by_dft": {"cubic_cell_side_angstrom": 14.78, "positions_angstrom": {"Ge": [[6.783, 0.02, 11.928], [10.559, 8.934, 13.698], [8.968, 0.924, 0.673], [1.167, 7.872, 12.493], [9.117, 8.088, 4.724], [3.919, 14.231, 1.579], [3.354, 2.966, 9.276], [1.171, 1.765, 14.465], [11.606, 13.625, 7.654], [2.711, 4.982, 5.579], [0.215, 5.724, 8.625], [4.459, 8.646, 14.16], [1.713, 4.249, 14.513], [1.157, 9.751, 8.054], [9.087, 4.736, 10.099], [5.692, 11.332, 11.179], [7.453, 6.546, 13.016], [14.069, 9.603, 0.852], [4.72, 11.269, 3.145], [9.53, 12.259, 10.501], [10.768, 10.948, 3.222], [0.631, 13.729, 5.796], [6.417, 14.367, 8.404], [1.697, 8.491, 5.992], [3.442, 0.474, 5.824], [2.13, 2.632, 3.104], [7.76, 9.598, 1.342], [11.399, 0.758, 4.527], [12.374, 13.105, 0.925], [11.836, 3.16, 2.107], [11.155, 7.668, 1.329], [1.997, 10.192, 11.607], [14.667, 11.491, 6.679], [8.635, 3.231, 3.594], [13.015, 11.694, 12.485], [12.542, 3.45, 11.749], [6.429, 5.074, 7.064], [3.72, 4.957, 13.053], [8.224, 9.224, 9.541]], "Te": [[8.585, 7.04, 1.937], [10.1, 6.091, 13.265], [8.154, 1.226, 10.085], [11.744, 0.55, 14.354], [0.509, 10.179, 4.43], [2.431, 12.492, 2.818], [6.493, 1.158, 14.265], [4.686, 13.86, 10.542], [13.37, 0.51, 6.627], [7.012, 6.273, 10.461], [2.319, 5.065, 2.142], [14.337, 8.174, 9.406], [12.516, 12.912, 3.575], [9.618, 14.489, 6.24], [6.529, 4.544, 4.39], [5.768, 13.613, 5.895], [5.005, 2.025, 7.48], [2.946, 14.712, 13.956], [5.775, 5.356, 14.697], [9.685, 7.952, 7.654], [9.25, 3.64, 1.033], [1.672, 8.389, 0.427], [5.255, 8.896, 2.114], [11.992, 2.342, 9.273], [3.443, 9.987, 9.348], [14.627, 12.197, 14.736], [4.569, 1.651, 2.865], [3.636, 7.087, 11.568], [7.166, 9.105, 13.339], [8.203, 0.655, 3.269], [8.822, 3.974, 7.629], [0.263, 11.974, 10.749], [1.08, 1.687, 9.396], [11.568, 13.954, 10.286], [2.17, 14.1, 8.009], [10.29, 11.506, 0.653], [11.85, 8.611, 3.787], [0.36, 4.269, 11.01], [2.995, 5.414, 8.286], [12.09, 11.136, 7.03], [8.14, 11.89, 8.364], [3.894, 11.224, 13.287], [4.645, 3.017, 11.546], [11.389, 6.0, 10.553], [7.952, 12.546, 12.621], [12.456, 4.767, 7.958], [6.172, 12.87, 1.603], [14.047, 5.195, 14.002], [10.625, 9.943, 10.89], [13.172, 9.017, 13.084], [14.115, 0.97, 12.731], [4.888, 10.806, 5.767], [0.153, 1.32, 2.05], [0.332, 6.311, 5.685], [4.11, 7.897, 5.33], [9.144, 3.028, 12.099], [1.297, 2.667, 5.564], [6.985, 7.784, 6.926], [13.02, 5.648, 1.843], [8.471, 10.749, 4.398], [10.968, 3.876, 4.625]]}}, "run_times": ["melt and quench on a learned NEP in LAMMPS, and an anneal on PET-MAD-S 1.6, 6 runs (100 atoms): 692 to 911 s each on 4 vCPUs (Intel Xeon).", "r²SCAN+rVV10 relaxation in VASP, 6 runs (100 atoms): 716 to 2,021 s each on 16 vCPUs (AMD EPYC, Intel Xeon).", "r²SCAN response to a field in VASP, 3 runs (100 atoms): 1,626 to 4,010 s each on 16 vCPUs (AMD EPYC, Intel Xeon).", "r²SCAN+rVV10 force constants in VASP, 3 runs (100 atoms): 577 to 1,192 s each on 16 vCPUs (AMD EPYC, Intel Xeon).", "r²SCAN+rVV10 elastic constants in VASP, 6 runs (100 atoms): 863 to 1,800 s each on 16 vCPUs (AMD EPYC, Intel Xeon).", "HSE06 levels in VASP, 4 runs (100 atoms): 159 to 262 s each on 16 vCPUs (AMD EPYC).", "r²SCAN optical spectrum in VASP, 4 runs (100 atoms): 444 to 688 s each on 16 vCPUs (AMD EPYC, Intel Xeon).", "r²SCAN response to a field in VASP, with no result: 112 s on 16 vCPUs (AMD EPYC)."]}